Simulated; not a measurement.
{"formula": "B0.969Ga0.031P", "space_group": "F-43m", "property": "random alloy", "of": {"alloy": "B1-xGaxP", "x": 0.031}, "method": {"name": "r²SCAN on a special quasirandom cell of 130 atoms, at 0 K and without the entropy of mixing; the gap is HSE06's without spin–orbit coupling, self-consistent on one k-point, plus what a dense mesh adds in the end members, and with degenerate band edges averaged", "program": "The DFT code, and icet 4.0 for the arrangement", "known_error": "In our tests on 14 alloys of tetrahedral semiconductors, the gap (with spin–orbit coupling, where that was calculated) was on average 0.2 eV narrower than the measured one (mostly at low temperature)."}, "notes": ["In our tests two codes' mixing energies differed by up to 1.3 meV per atom, which here would be 0.09 eV in the interaction parameter.", "The cell holds only 2 Ga atoms, so it is a rough stand-in for a random alloy, above all for the bowing.", "The distances are means over each shared site's 4 nearest atoms.", "Our list of phases has no other structure of this formula, so none was compared.", "Coordinates of k are in the reciprocal axes of the conventional cell."], "values": {"band_gap_eV": 1.92, "band_gap_with_spin_orbit_eV": 1.91, "gap_type": "indirect", "valence_top_at": "Γ", "conduction_bottom_at": "near k = (0.83, 0, 0)", "bowing_at_this_x_eV": 1.63, "end_members_gaps_in_this_structure_eV": {"BP": 1.96, "GaP": 2.27}, "mixing_energy_meV_per_atom": 28.6, "interaction_parameter_eV_per_shared_site": 1.92, "formation_energy_eV_per_atom": -0.457, "density_g_per_cm3": 3.04, "volume_Å3_per_atom": 11.89, "volume_above_vegards_law_percent": 0.0, "mean_nearest_neighbour_distances_Å": {"B–P": 1.97, "Ga–P": 2.21}}, "structure": {"cell": {"a": 4.565}, "sites": [[{"B": 0.969, "Ga": 0.031}, "4a", 0, 0, 0], ["P", "4c", 0.25, 0.25, 0.25]], "relaxed_in": "r²SCAN", "starting_structure": "one between the relaxed BP and GaP, both begun in the structure of BP, which is a measured one from the Crystallography Open Database"}, "ground_state": {"method": "r²SCAN", "program": "dft", "energy_above_hull_meV_per_atom": 29}, "notes_on_the_results": {"notes": ["The structure is the supercell's average, in BP's symmetry, and the atoms lie up to 0.24 Å from its sites. A learned potential took the relaxation's first steps, and DFT finished it.", "The formation energy is relative to α-rhombohedral B, α-Ga and black P (measured enthalpies usually start from red P or else from white P, which lies higher)."]}, "run_times": {"this_property": ["r²SCAN single point, 6 runs (2 atoms): from 3 s (12×12×12 k-mesh) to 8 s (520 k-points) on 4 vCPUs, summing to 31 s.", "r²SCAN relaxation, 2 runs (2 atoms): 4 s (7×7×7 k-mesh, 5 steps) and 4 s (6×6×6 k-mesh, 4 steps) on 4 vCPUs.", "r²SCAN relaxation (130 atoms, 2×2×2 k-mesh, 4 steps): 42 s on 16 vCPUs (AMD EPYC).", "r²SCAN single point with band energies, 7 runs (2 atoms): from 3 s (7×7×7 k-mesh, bands at 97 k-points) to 5 s (65 k-points, bands at 5 k-points) on 4 vCPUs, summing to 28 s.", "r²SCAN single point with band energies (130 atoms, 1 k-point, bands at 16 k-points): 76 s on 16 vCPUs (AMD EPYC).", "The learned potential PET-MAD, first guess at the structure, which DFT may not use (2 atoms): 16 s on 4 vCPUs (AMD EPYC).", "The learned potential PET-MAD, relaxations of the shaken end members, with the choice of their supercell (130 atoms): 42 s on 4 vCPUs (Intel Xeon).", "HSE06 single point with band energies, 4 runs (2 atoms, bands at 5 k-points): from 6 s to 9 s (both of those: 65 k-points) on 16 vCPUs (AMD EPYC), summing to 31 s.", "icet and the learned potential PET-MAD, search for a special quasirandom structure, and its relaxation to start DFT from (130 atoms): 27 s on 4 vCPUs (Intel Xeon).", "r²SCAN+SOC single point with band energies, 2 runs (2 atoms, 65 k-points, bands at 5 k-points): 3 to 7 s each on 4 vCPUs (AMD EPYC).", "HSE06 single point with unfolded bands (130 atoms, 1 k-point, bands at 3 k-points): 10 min on 16 vCPUs (AMD EPYC).", "Together these used 3.6 vCPU-hours.", "Its runs, timed or not, include those on its pure end members."]}}